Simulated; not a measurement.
{"series": "A molecule breaks one of a surface atom's bonds (the etchant: HF; the proton's relay: none; the surface: Si(100)-(2×1), with one H on each dimer atom; the site: 1; the atom's end groups: F; the atom's bonds to the solid: 3; the atom's replaced neighbours: 1 Ge; the kind of bond: one to the solid)", "what_changes": "the bond", "about": "These values are gathered from the members' own records, and the series may have further members that aren't given here. A pair of members is compared in the methods that have both. The methods disagree on it if two put it in opposite orders, each by more than any stated margin, and it's otherwise too close to tell if one is within that margin. Signs are counted likewise. A percentage is null where the mean size is within the margin. Agreement between methods doesn't show that they're right.", "quantities": [{"quantity": "the barrier from the lowest earlier minimum on the surface to the saddle, in eV", "methods_and_checks": ["Plane-wave PAW DFT on slabs in the DFT code, with no zero-point terms. A learned potential proposed the structures, r²SCAN+rVV10 converged them, and any other method is a single point on those. Where 17 saddles from the same search were set against experiments, mostly for small molecules on silicon and metals, r²SCAN+rVV10's energy from the gas was off by 0.38 eV on average (70% of their mean size), and too low in 16. Against seven measured activation energies of eliminations from silanes, halodisilanes and germanes in the gas, r²SCAN+rVV10 with zero-point terms was off by 0.18 eV on average (8%), and missed our mark on the changes between like reactions (0.28 eV off, or about 100% of their mean size). On those molecules ωB97M-V (7%) and CCSD(T) (5%) met our marks. The highest step of one atom's removal didn't predict the measured activation energies of eight whole etches of Si and SiO₂, and missed our mark. Three of those, all by halogens or their atoms, had a stage for which no path to a stable product was found, and the other five were off by 0.8 eV on average (about 80%). RPBE has no dispersion term, so can put a state that dispersion binds, as it does a large adsorbed molecule, far too high. The methods' agreement is therefore also counted without it. A value “on a cluster” is a hybrid's on the slab, corrected to the named method on a cluster that is cut from it, and so isn't independent of that hybrid's."], "members": [{"member": "to *Ge (a back bond)", "note": "Its own record lists a doubt.", "r²SCAN+rVV10": 1.48, "CCSD(T) on a cluster": 1.79, "HSE06-D3(BJ)": 1.63, "rev-vdW-DF2": 1.42, "RPBE": 1.53, "ωB97M-V": 1.67}, {"member": "to *Si (a back bond)", "note": "Its own record lists a doubt.", "r²SCAN+rVV10": 1.56, "CCSD(T) on a cluster": 1.9, "HSE06-D3(BJ)": 1.71, "rev-vdW-DF2": 1.52, "RPBE": 1.59, "ωB97M-V": 1.77}, {"member": "to *SiH (a dimer bond)", "note": "Its own record lists a doubt.", "r²SCAN+rVV10": 1.47, "CCSD(T) on a cluster": 1.76, "HSE06-D3(BJ)": 1.56, "rev-vdW-DF2": 1.41, "RPBE": 1.48, "ωB97M-V": 1.62}], "agreement": {"margin": 0.03, "all methods but CCSD(T) on a cluster and RPBE": {"on_each_member's_sign": {"agree": 3, "disagree": 0}, "on_each_pair's_order": {"agree": 2, "disagree": 0, "too_close_to_tell": 1}}, "all methods": {"on_each_member's_sign": {"agree": 3, "disagree": 0}, "on_each_pair's_order": {"agree": 2, "disagree": 0, "too_close_to_tell": 1}}, "HSE06-D3(BJ) against r²SCAN+rVV10": {"on_each_member's_sign": {"agree": 3, "disagree": 0}, "on_each_pair's_order": {"agree": 2, "disagree": 0, "too_close_to_tell": 1}, "mean_difference": 0.13, "mean_absolute_difference_as_percent_of_the_mean_size": 8.6, "mean_absolute_difference_in_changes_between_members_as_percent_of_their_mean_size": 66.7}, "rev-vdW-DF2 against r²SCAN+rVV10": {"on_each_member's_sign": {"agree": 3, "disagree": 0}, "on_each_pair's_order": {"agree": 2, "disagree": 0, "too_close_to_tell": 1}, "mean_difference": -0.0533, "mean_absolute_difference_as_percent_of_the_mean_size": 3.5, "mean_absolute_difference_in_changes_between_members_as_percent_of_their_mean_size": 22.2}, "ωB97M-V against r²SCAN+rVV10": {"on_each_member's_sign": {"agree": 3, "disagree": 0}, "on_each_pair's_order": {"agree": 2, "disagree": 0, "too_close_to_tell": 1}, "mean_difference": 0.183, "mean_absolute_difference_as_percent_of_the_mean_size": 12.2, "mean_absolute_difference_in_changes_between_members_as_percent_of_their_mean_size": 66.7}, "CCSD(T) on a cluster against r²SCAN+rVV10": {"on_each_member's_sign": {"agree": 3, "disagree": 0}, "on_each_pair's_order": {"agree": 2, "disagree": 0, "too_close_to_tell": 1}, "mean_difference": 0.313, "mean_absolute_difference_as_percent_of_the_mean_size": 20.8, "mean_absolute_difference_in_changes_between_members_as_percent_of_their_mean_size": 55.6}, "RPBE against r²SCAN+rVV10": {"on_each_member's_sign": {"agree": 3, "disagree": 0}, "on_each_pair's_order": {"agree": 2, "disagree": 0, "too_close_to_tell": 1}, "mean_difference": 0.03, "mean_absolute_difference_as_percent_of_the_mean_size": 2.0, "mean_absolute_difference_in_changes_between_members_as_percent_of_their_mean_size": 44.4}}}, {"quantity": "the largest rise on the whole way from the reactants to the products, any desorption included, in eV", "methods_and_checks": ["Plane-wave PAW DFT on slabs in the DFT code, with no zero-point terms. A learned potential proposed the structures, r²SCAN+rVV10 converged them, and any other method is a single point on those. Where 17 saddles from the same search were set against experiments, mostly for small molecules on silicon and metals, r²SCAN+rVV10's energy from the gas was off by 0.38 eV on average (70% of their mean size), and too low in 16. Against seven measured activation energies of eliminations from silanes, halodisilanes and germanes in the gas, r²SCAN+rVV10 with zero-point terms was off by 0.18 eV on average (8%), and missed our mark on the changes between like reactions (0.28 eV off, or about 100% of their mean size). On those molecules ωB97M-V (7%) and CCSD(T) (5%) met our marks. The highest step of one atom's removal didn't predict the measured activation energies of eight whole etches of Si and SiO₂, and missed our mark. Three of those, all by halogens or their atoms, had a stage for which no path to a stable product was found, and the other five were off by 0.8 eV on average (about 80%). RPBE has no dispersion term, so can put a state that dispersion binds, as it does a large adsorbed molecule, far too high. The methods' agreement is therefore also counted without it. A value “on a cluster” is a hybrid's on the slab, corrected to the named method on a cluster that is cut from it, and so isn't independent of that hybrid's."], "members": [{"member": "to *Ge (a back bond)", "note": "Its own record lists a doubt.", "r²SCAN+rVV10": 1.48, "CCSD(T) on a cluster": 1.79, "HSE06-D3(BJ)": 1.63, "rev-vdW-DF2": 1.42, "RPBE": 1.53, "ωB97M-V": 1.67}, {"member": "to *Si (a back bond)", "note": "Its own record lists a doubt.", "r²SCAN+rVV10": 1.56, "CCSD(T) on a cluster": 1.9, "HSE06-D3(BJ)": 1.71, "rev-vdW-DF2": 1.52, "RPBE": 1.59, "ωB97M-V": 1.77}, {"member": "to *SiH (a dimer bond)", "note": "Its own record lists a doubt.", "r²SCAN+rVV10": 1.47, "CCSD(T) on a cluster": 1.76, "HSE06-D3(BJ)": 1.56, "rev-vdW-DF2": 1.41, "RPBE": 1.48, "ωB97M-V": 1.62}], "agreement": {"margin": 0.03, "all methods but CCSD(T) on a cluster and RPBE": {"on_each_member's_sign": {"agree": 3, "disagree": 0}, "on_each_pair's_order": {"agree": 2, "disagree": 0, "too_close_to_tell": 1}}, "all methods": {"on_each_member's_sign": {"agree": 3, "disagree": 0}, "on_each_pair's_order": {"agree": 2, "disagree": 0, "too_close_to_tell": 1}}, "HSE06-D3(BJ) against r²SCAN+rVV10": {"on_each_member's_sign": {"agree": 3, "disagree": 0}, "on_each_pair's_order": {"agree": 2, "disagree": 0, "too_close_to_tell": 1}, "mean_difference": 0.13, "mean_absolute_difference_as_percent_of_the_mean_size": 8.6, "mean_absolute_difference_in_changes_between_members_as_percent_of_their_mean_size": 66.7}, "rev-vdW-DF2 against r²SCAN+rVV10": {"on_each_member's_sign": {"agree": 3, "disagree": 0}, "on_each_pair's_order": {"agree": 2, "disagree": 0, "too_close_to_tell": 1}, "mean_difference": -0.0533, "mean_absolute_difference_as_percent_of_the_mean_size": 3.5, "mean_absolute_difference_in_changes_between_members_as_percent_of_their_mean_size": 22.2}, "ωB97M-V against r²SCAN+rVV10": {"on_each_member's_sign": {"agree": 3, "disagree": 0}, "on_each_pair's_order": {"agree": 2, "disagree": 0, "too_close_to_tell": 1}, "mean_difference": 0.183, "mean_absolute_difference_as_percent_of_the_mean_size": 12.2, "mean_absolute_difference_in_changes_between_members_as_percent_of_their_mean_size": 66.7}, "CCSD(T) on a cluster against r²SCAN+rVV10": {"on_each_member's_sign": {"agree": 3, "disagree": 0}, "on_each_pair's_order": {"agree": 2, "disagree": 0, "too_close_to_tell": 1}, "mean_difference": 0.313, "mean_absolute_difference_as_percent_of_the_mean_size": 20.8, "mean_absolute_difference_in_changes_between_members_as_percent_of_their_mean_size": 55.6}, "RPBE against r²SCAN+rVV10": {"on_each_member's_sign": {"agree": 3, "disagree": 0}, "on_each_pair's_order": {"agree": 2, "disagree": 0, "too_close_to_tell": 1}, "mean_difference": 0.03, "mean_absolute_difference_as_percent_of_the_mean_size": 2.0, "mean_absolute_difference_in_changes_between_members_as_percent_of_their_mean_size": 44.4}}}, {"quantity": "the saddle's energy from the gas, in eV", "methods_and_checks": ["Plane-wave PAW DFT on slabs in the DFT code, with no zero-point terms. A learned potential proposed the structures, r²SCAN+rVV10 converged them, and any other method is a single point on those. Where 17 saddles from the same search were set against experiments, mostly for small molecules on silicon and metals, r²SCAN+rVV10's energy from the gas was off by 0.38 eV on average (70% of their mean size), and too low in 16. Against seven measured activation energies of eliminations from silanes, halodisilanes and germanes in the gas, r²SCAN+rVV10 with zero-point terms was off by 0.18 eV on average (8%), and missed our mark on the changes between like reactions (0.28 eV off, or about 100% of their mean size). On those molecules ωB97M-V (7%) and CCSD(T) (5%) met our marks. The highest step of one atom's removal didn't predict the measured activation energies of eight whole etches of Si and SiO₂, and missed our mark. Three of those, all by halogens or their atoms, had a stage for which no path to a stable product was found, and the other five were off by 0.8 eV on average (about 80%). RPBE has no dispersion term, so can put a state that dispersion binds, as it does a large adsorbed molecule, far too high. The methods' agreement is therefore also counted without it. A value “on a cluster” is a hybrid's on the slab, corrected to the named method on a cluster that is cut from it, and so isn't independent of that hybrid's."], "members": [{"member": "to *Ge (a back bond)", "note": "Its own record lists a doubt.", "r²SCAN+rVV10": 1.1, "CCSD(T) on a cluster": 1.46, "HSE06-D3(BJ)": 1.31, "rev-vdW-DF2": 1.1, "RPBE": 1.46, "ωB97M-V": 1.31}, {"member": "to *Si (a back bond)", "note": "Its own record lists a doubt.", "r²SCAN+rVV10": 1.18, "CCSD(T) on a cluster": 1.56, "HSE06-D3(BJ)": 1.39, "rev-vdW-DF2": 1.18, "RPBE": 1.52, "ωB97M-V": 1.4}, {"member": "to *SiH (a dimer bond)", "note": "Its own record lists a doubt.", "r²SCAN+rVV10": 1.09, "CCSD(T) on a cluster": 1.41, "HSE06-D3(BJ)": 1.23, "rev-vdW-DF2": 1.07, "RPBE": 1.42, "ωB97M-V": 1.25}], "agreement": {"margin": 0.03, "all methods but CCSD(T) on a cluster and RPBE": {"on_each_member's_sign": {"agree": 3, "disagree": 0}, "on_each_pair's_order": {"agree": 2, "disagree": 0, "too_close_to_tell": 1}}, "all methods": {"on_each_member's_sign": {"agree": 3, "disagree": 0}, "on_each_pair's_order": {"agree": 2, "disagree": 0, "too_close_to_tell": 1}}, "HSE06-D3(BJ) against r²SCAN+rVV10": {"on_each_member's_sign": {"agree": 3, "disagree": 0}, "on_each_pair's_order": {"agree": 2, "disagree": 0, "too_close_to_tell": 1}, "mean_difference": 0.187, "mean_absolute_difference_as_percent_of_the_mean_size": 16.6, "mean_absolute_difference_in_changes_between_members_as_percent_of_their_mean_size": 77.8}, "rev-vdW-DF2 against r²SCAN+rVV10": {"on_each_member's_sign": {"agree": 3, "disagree": 0}, "on_each_pair's_order": {"agree": 2, "disagree": 0, "too_close_to_tell": 1}, "mean_difference": -0.00667, "mean_absolute_difference_as_percent_of_the_mean_size": 0.6, "mean_absolute_difference_in_changes_between_members_as_percent_of_their_mean_size": 22.2}, "ωB97M-V against r²SCAN+rVV10": {"on_each_member's_sign": {"agree": 3, "disagree": 0}, "on_each_pair's_order": {"agree": 2, "disagree": 0, "too_close_to_tell": 1}, "mean_difference": 0.197, "mean_absolute_difference_as_percent_of_the_mean_size": 17.5, "mean_absolute_difference_in_changes_between_members_as_percent_of_their_mean_size": 66.7}, "CCSD(T) on a cluster against r²SCAN+rVV10": {"on_each_member's_sign": {"agree": 3, "disagree": 0}, "on_each_pair's_order": {"agree": 2, "disagree": 0, "too_close_to_tell": 1}, "mean_difference": 0.353, "mean_absolute_difference_as_percent_of_the_mean_size": 31.5, "mean_absolute_difference_in_changes_between_members_as_percent_of_their_mean_size": 66.7}, "RPBE against r²SCAN+rVV10": {"on_each_member's_sign": {"agree": 3, "disagree": 0}, "on_each_pair's_order": {"agree": 2, "disagree": 0, "too_close_to_tell": 1}, "mean_difference": 0.343, "mean_absolute_difference_as_percent_of_the_mean_size": 30.6, "mean_absolute_difference_in_changes_between_members_as_percent_of_their_mean_size": 33.3}}}, {"quantity": "the adsorption energy, in eV", "methods_and_checks": ["Plane-wave PAW DFT on slabs in the DFT code, with no zero-point terms. A learned potential proposed the structures, r²SCAN+rVV10 converged them, and any other method is a single point on those. Where 17 saddles from the same search were set against experiments, mostly for small molecules on silicon and metals, r²SCAN+rVV10's energy from the gas was off by 0.38 eV on average (70% of their mean size), and too low in 16. Against seven measured activation energies of eliminations from silanes, halodisilanes and germanes in the gas, r²SCAN+rVV10 with zero-point terms was off by 0.18 eV on average (8%), and missed our mark on the changes between like reactions (0.28 eV off, or about 100% of their mean size). On those molecules ωB97M-V (7%) and CCSD(T) (5%) met our marks. The highest step of one atom's removal didn't predict the measured activation energies of eight whole etches of Si and SiO₂, and missed our mark. Three of those, all by halogens or their atoms, had a stage for which no path to a stable product was found, and the other five were off by 0.8 eV on average (about 80%). RPBE has no dispersion term, so can put a state that dispersion binds, as it does a large adsorbed molecule, far too high. The methods' agreement is therefore also counted without it. A value “on a cluster” is a hybrid's on the slab, corrected to the named method on a cluster that is cut from it, and so isn't independent of that hybrid's."], "members": [{"member": "to *Ge (a back bond)", "note": "Its own record lists a doubt.", "r²SCAN+rVV10": -0.38, "CCSD(T) on a cluster": -0.33, "HSE06-D3(BJ)": -0.32, "rev-vdW-DF2": -0.33, "RPBE": -0.07, "ωB97M-V": -0.37}, {"member": "to *Si (a back bond)", "note": "Its own record lists a doubt.", "r²SCAN+rVV10": -0.38, "CCSD(T) on a cluster": -0.34, "HSE06-D3(BJ)": -0.32, "rev-vdW-DF2": -0.34, "RPBE": -0.06, "ωB97M-V": -0.37}, {"member": "to *SiH (a dimer bond)", "note": "Its own record lists a doubt.", "r²SCAN+rVV10": -0.38, "CCSD(T) on a cluster": -0.35, "HSE06-D3(BJ)": -0.32, "rev-vdW-DF2": -0.34, "RPBE": -0.06, "ωB97M-V": -0.37}], "agreement": {"margin": 0.03, "all methods but CCSD(T) on a cluster and RPBE": {"on_each_member's_sign": {"agree": 3, "disagree": 0}, "on_each_pair's_order": {"agree": 0, "disagree": 0, "too_close_to_tell": 3}}, "all methods": {"on_each_member's_sign": {"agree": 3, "disagree": 0}, "on_each_pair's_order": {"agree": 0, "disagree": 0, "too_close_to_tell": 3}}, "HSE06-D3(BJ) against r²SCAN+rVV10": {"on_each_member's_sign": {"agree": 3, "disagree": 0}, "on_each_pair's_order": {"agree": 0, "disagree": 0, "too_close_to_tell": 3}, "mean_difference": 0.06, "mean_absolute_difference_as_percent_of_the_mean_size": 15.8, "mean_absolute_difference_in_changes_between_members_as_percent_of_their_mean_size": null}, "rev-vdW-DF2 against r²SCAN+rVV10": {"on_each_member's_sign": {"agree": 3, "disagree": 0}, "on_each_pair's_order": {"agree": 0, "disagree": 0, "too_close_to_tell": 3}, "mean_difference": 0.0433, "mean_absolute_difference_as_percent_of_the_mean_size": 11.4, "mean_absolute_difference_in_changes_between_members_as_percent_of_their_mean_size": null}, "ωB97M-V against r²SCAN+rVV10": {"on_each_member's_sign": {"agree": 3, "disagree": 0}, "on_each_pair's_order": {"agree": 0, "disagree": 0, "too_close_to_tell": 3}, "mean_difference": 0.01, "mean_absolute_difference_as_percent_of_the_mean_size": 2.6, "mean_absolute_difference_in_changes_between_members_as_percent_of_their_mean_size": null}, "CCSD(T) on a cluster against r²SCAN+rVV10": {"on_each_member's_sign": {"agree": 3, "disagree": 0}, "on_each_pair's_order": {"agree": 0, "disagree": 0, "too_close_to_tell": 3}, "mean_difference": 0.04, "mean_absolute_difference_as_percent_of_the_mean_size": 10.5, "mean_absolute_difference_in_changes_between_members_as_percent_of_their_mean_size": null}, "RPBE against r²SCAN+rVV10": {"on_each_member's_sign": {"agree": 3, "disagree": 0}, "on_each_pair's_order": {"agree": 0, "disagree": 0, "too_close_to_tell": 3}, "mean_difference": 0.317, "mean_absolute_difference_as_percent_of_the_mean_size": 83.3, "mean_absolute_difference_in_changes_between_members_as_percent_of_their_mean_size": null}}}, {"quantity": "the reaction energy, in eV", "methods_and_checks": ["Plane-wave PAW DFT on slabs in the DFT code, with no zero-point terms. A learned potential proposed the structures, r²SCAN+rVV10 converged them, and any other method is a single point on those. Where 17 saddles from the same search were set against experiments, mostly for small molecules on silicon and metals, r²SCAN+rVV10's energy from the gas was off by 0.38 eV on average (70% of their mean size), and too low in 16. Against seven measured activation energies of eliminations from silanes, halodisilanes and germanes in the gas, r²SCAN+rVV10 with zero-point terms was off by 0.18 eV on average (8%), and missed our mark on the changes between like reactions (0.28 eV off, or about 100% of their mean size). On those molecules ωB97M-V (7%) and CCSD(T) (5%) met our marks. The highest step of one atom's removal didn't predict the measured activation energies of eight whole etches of Si and SiO₂, and missed our mark. Three of those, all by halogens or their atoms, had a stage for which no path to a stable product was found, and the other five were off by 0.8 eV on average (about 80%). RPBE has no dispersion term, so can put a state that dispersion binds, as it does a large adsorbed molecule, far too high. The methods' agreement is therefore also counted without it. A value “on a cluster” is a hybrid's on the slab, corrected to the named method on a cluster that is cut from it, and so isn't independent of that hybrid's."], "members": [{"member": "to *Ge (a back bond)", "note": "Its own record lists a doubt.", "r²SCAN+rVV10": -0.72, "CCSD(T) on a cluster": -0.61, "HSE06-D3(BJ)": -0.5, "rev-vdW-DF2": -0.58, "RPBE": -0.19, "ωB97M-V": -0.7}, {"member": "to *Si (a back bond)", "note": "Its own record lists a doubt.", "r²SCAN+rVV10": -0.9, "CCSD(T) on a cluster": -0.81, "HSE06-D3(BJ)": -0.67, "rev-vdW-DF2": -0.78, "RPBE": -0.38, "ωB97M-V": -0.92}, {"member": "to *SiH (a dimer bond)", "note": "Its own record lists a doubt.", "r²SCAN+rVV10": -1.59, "CCSD(T) on a cluster": -1.57, "HSE06-D3(BJ)": -1.38, "rev-vdW-DF2": -1.43, "RPBE": -0.97, "ωB97M-V": -1.64}], "agreement": {"margin": 0.03, "all methods but CCSD(T) on a cluster and RPBE": {"on_each_member's_sign": {"agree": 3, "disagree": 0}, "on_each_pair's_order": {"agree": 3, "disagree": 0}}, "all methods": {"on_each_member's_sign": {"agree": 3, "disagree": 0}, "on_each_pair's_order": {"agree": 3, "disagree": 0}}, "HSE06-D3(BJ) against r²SCAN+rVV10": {"on_each_member's_sign": {"agree": 3, "disagree": 0}, "on_each_pair's_order": {"agree": 3, "disagree": 0}, "mean_difference": 0.22, "mean_absolute_difference_as_percent_of_the_mean_size": 20.6, "mean_absolute_difference_in_changes_between_members_as_percent_of_their_mean_size": 2.3}, "rev-vdW-DF2 against r²SCAN+rVV10": {"on_each_member's_sign": {"agree": 3, "disagree": 0}, "on_each_pair's_order": {"agree": 3, "disagree": 0}, "mean_difference": 0.14, "mean_absolute_difference_as_percent_of_the_mean_size": 13.1, "mean_absolute_difference_in_changes_between_members_as_percent_of_their_mean_size": 4.6}, "ωB97M-V against r²SCAN+rVV10": {"on_each_member's_sign": {"agree": 3, "disagree": 0}, "on_each_pair's_order": {"agree": 3, "disagree": 0}, "mean_difference": -0.0167, "mean_absolute_difference_as_percent_of_the_mean_size": 2.8, "mean_absolute_difference_in_changes_between_members_as_percent_of_their_mean_size": 8.0}, "CCSD(T) on a cluster against r²SCAN+rVV10": {"on_each_member's_sign": {"agree": 3, "disagree": 0}, "on_each_pair's_order": {"agree": 3, "disagree": 0}, "mean_difference": 0.0733, "mean_absolute_difference_as_percent_of_the_mean_size": 6.9, "mean_absolute_difference_in_changes_between_members_as_percent_of_their_mean_size": 10.3}, "RPBE against r²SCAN+rVV10": {"on_each_member's_sign": {"agree": 3, "disagree": 0}, "on_each_pair's_order": {"agree": 3, "disagree": 0}, "mean_difference": 0.557, "mean_absolute_difference_as_percent_of_the_mean_size": 52.0, "mean_absolute_difference_in_changes_between_members_as_percent_of_their_mean_size": 11.5}}}]}